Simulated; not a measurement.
{"molecule": "Rh(CO)", "what": "The cross section and rate for the ionisation of carbonylrhodium by electrons, with its polarisability, in the gas", "formula": "CORh", "ligands": {"CO": "carbonyl"}, "about": "Each species is calculated as one molecule in vacuum, in its lowest form found. Molecules are chosen to fill series, and some have never been made.", "series": ["The ions of M(CO), in the gas", "The ions of RhL (L neutral), in the gas", "The ions of Rh(CO)ₙ, in the gas"], "method": {"structure": "The lowest form found of the neutral, a doublet, from starts that the learned potential OrbMol-v2 proposed. It was relaxed in ωB97X-D3(BJ), in PySCF.", "cross_section": "The binary-encounter-Bethe (BEB) model of Kim and Rudd (Phys. Rev. A 50, 3954), a formula with no fitted constant, on the binding and kinetic energies of Hartree–Fock orbitals from PySCF 2.15.1. Those are in def2-TZVP. The level with the largest share (100%) of the orbital that ωB97X-D3(BJ)'s ion lacks is moved to ωB97M-V's vertical ionisation energy, as is any that lies above that, and the others keep Hartree–Fock's energies, which are often too deep. The rates depend strongly on those levels, so they're rougher than the peak. It's the total over all the ions that a collision gives, but leaves out excitation followed by autoionisation. Orbitals of like energies are listed together. Atoms beyond Ne have that basis uncontracted, and SBKJC core potentials, after Huo and Kim (Chem. Phys. Lett. 319, 576). Ionisation from those cores is left out.", "on_G₀W₀'s_levels": "The same sum, on ωB97X-D3(BJ)'s orbitals in that basis, with their binding energies from PySCF's G₀W₀ (density-fitted, by analytic continuation), and with no level moved. Each estimates a band of the photoelectron spectrum, without spin–orbit coupling, though beyond about 20 eV a real band often breaks up into satellites. Levels that DFT puts deeper than 40 eV only keep DFT's energies, and are marked so. A level's make-up is Löwdin's, in the free atoms' orbitals. Each spin has levels of its own, which only roughly stand for the ion's multiplets.", "dipole_and_polarisability": "ωB97M-V without its VV10 term, in PySCF, with all electrons in x2c-TZVPPall and diffuse functions. The polarisability is the electronic part alone, from the dipole in small static fields."}, "checks_against_measurements": ["On 1 measured peak cross section of a transition metal's compound, BEB on Hartree–Fock's levels is off by 0.30 Å² (2.0%), but that is too few to judge. BEB on G₀W₀'s levels is off by 9.7%.", "The rates, and the cross sections away from the peak, aren't checked.", "On 23 measured first photoelectron bands of transition metals' compounds (mostly closed shells), G₀W₀ is off by a mean of 0.25 eV (2.6%) and at most 0.7 eV, which passes the limit of 5% that was set beforehand. Their deeper levels aren't checked.", "On 16 measured polarisabilities (of hydrides, halides, three metallocenes and OsO4), ωB97M-V is off by a mean of 0.31 Å³ (3.6%), which passes the limit of 6% that was set beforehand, as do its trends. It had no case like this one, so this counts as unchecked."], "vertical_ionisation_energy_eV": {"ωB97M-V": 7.88, "PBE0-D3(BJ)": 7.89, "r²SCAN-D4": 7.95, "B2GP-PLYP-D3(BJ)": 8.08, "CCSD(T)": 7.97}, "Hartree–Fock_orbitals_[binding_eV,kinetic_eV,electrons]": [[7.4, 47.5, 1, "moved to the ionisation energy"], [8.9, 55.4, 1], [9.9, 67.3, 2], [10.6, 73.6, 1], [11.1, 72.3, 3], [12.2, 76.3, 1], [16.8, 52.5, 4], [17.3, 54.3, 2], [21.3, 69.0, 2], [40.4, 77.5, 2], [61.1, 64.9, 2], [63.4, 64.3, 2], [64.6, 64.7, 2], [99.3, 43.1, 1], [101.4, 42.9, 1], [309.2, 436.2, 2], [561.3, 794.4, 2]], "BEB_cross_section_Å²": {"8 eV": 0.00978, "10 eV": 0.265, "12 eV": 0.859, "15 eV": 1.92, "20 eV": 3.55, "30 eV": 5.99, "50 eV": 8.03, "70 eV": 8.6, "100 eV": 8.59, "200 eV": 7.2, "500 eV": 4.44, "1000 eV": 2.75}, "its_peak": {"eV": 83, "Å²": 8.67}, "BEB_rate_coefficient_for_Maxwellian_electrons_m³_per_s": {"kT = 2 eV": {"value": 4.3e-16, "with_the_methods'_highest_and_lowest_ionisation_energies": [4e-16, 4.3e-16]}, "kT = 3 eV": {"value": 2.7e-15, "with_the_methods'_highest_and_lowest_ionisation_energies": [2.6e-15, 2.7e-15]}, "kT = 5 eV": {"value": 1.4e-14, "with_the_methods'_highest_and_lowest_ionisation_energies": [1.4e-14, 1.4e-14]}, "kT = 10 eV": {"value": 6.4e-14, "with_the_methods'_highest_and_lowest_ionisation_energies": [6.3e-14, 6.4e-14]}}, "on_G₀W₀'s_levels": {"G₀W₀_levels_[binding_eV,kinetic_eV,electrons,make-up]": [[7.5, 50.8, 1, "60% Rh 4d, 28% Rh 5s"], [8.2, 52.3, 1, "59% Rh 4d, 26% Rh 5s"], [9.0, 70.0, 3, "91% Rh 4d"], [9.3, 73.6, 1, "100% Rh 4d"], [9.6, 70.2, 2, "88% Rh 4d"], [10.0, 75.0, 1, "100% Rh 4d"], [15.4, 54.3, 6, "52% O 2p, 27% C 2p"], [18.6, 68.1, 2, "46% O 2p, 23% C 2s"], [34.3, 78.7, 2, "58% O 2s"], [55.4, 65.0, 4, "99% Rh 4p", "DFT's"], [56.4, 65.3, 2, "100% Rh 4p", "DFT's"], [89.0, 43.7, 2, "98% Rh 4s", "DFT's"], [282.6, 435.4, 2, "99% C 1s", "DFT's"], [524.6, 793.7, 2, "100% O 1s", "DFT's"]], "BEB_cross_section_Å²": {"8 eV": 0.0438, "10 eV": 0.583, "12 eV": 1.56, "15 eV": 2.84, "20 eV": 4.92, "30 eV": 7.66, "50 eV": 9.83, "70 eV": 10.4, "100 eV": 10.2, "200 eV": 8.44, "500 eV": 5.15, "1000 eV": 3.17}, "its_peak": {"eV": 78, "Å²": 10.4}, "BEB_rate_coefficient_for_Maxwellian_electrons_m³_per_s": {"kT = 2 eV": 7.4e-16, "kT = 3 eV": 4.3e-15, "kT = 5 eV": 2.1e-14, "kT = 10 eV": 8.5e-14}, "agreement": "Its first level, at 7.52 eV, is 4% below ωB97M-V's vertical ionisation energy without its spin–orbit shift. Its peak is 20% above that on Hartree–Fock's levels, and its rate at kT = 3 eV is 58% above theirs."}, "in_ωB97M-V": {"dipole_moment_D": 3.1, "mean_polarisability_Å³": 7.67}, "atoms_in_ωB97X-D3(BJ)_Å": "Rh 0.000 0.000 0.000; C -1.079 -1.453 -0.294; O -1.751 -2.358 -0.479", "run_times": ["ωB97X-D3(BJ) relaxations of a neutral species, with its vibrations, and its single points in four functionals and with spin–orbit coupling, and its ions at that structure, its Hartree–Fock orbitals and its dipole in small fields, in PySCF (3 atoms): 331 s on 4 vCPUs (AMD EPYC).", "ωB97X-D3(BJ) single points of a neutral and its cation, with the neutral's Hartree–Fock orbitals and G0W0 levels, in PySCF (3 atoms): 18 s on 4 vCPUs (AMD EPYC)."]}